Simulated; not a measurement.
{"formula": "Sr2CeBiO6", "space_group": "P2_1/c", "property": "Bader charges", "method": {"name": "r²SCAN, with Bader's analysis of the density", "program": "our DFT code", "known_error": "In our tests on over 100 crystals, our DFT code's and VASP's mean charges of an element differed by 0.01 e in the median, and by about 0.3 e at most, in perchlorates, where our DFT code's match a calculation with all the electrons."}, "notes": ["A Bader charge is not an oxidation state: in a salt it's usually smaller, and in an alloy it also counts how the atoms share the space.", "Our own script averages the atoms' charges, and gives any maximum of the density on a bond between two like atoms of a non-metal or metalloid to those atoms.", "Electrons between the atoms, as in an electride, count as an atom's unless the density has a maximum there.", "The values leave out spin–orbit coupling.", "The remaining notes are on the crystal's structure and ground state.", "r²SCAN leaves the 4f electron of trivalent Ce at the Fermi level, which can make an insulator a metal. A partly filled 4f shell has several states in r²SCAN, and a calculation can end in one that is up to 0.1 eV per atom above the lowest."], "caution": "The crystal's structure or ground state is in some doubt; see the notes after the results.", "values": {"mean_charges_e": {"Sr": 1.62, "Ce": 2.3, "Bi": 2.17, "O": -1.29}, "mean_basin_volumes_Å3": {"Sr": 17.2, "Ce": 15.5, "Bi": 15.2, "O": 15.4}}, "structure": {"cell": {"a": 5.982, "b": 6.157, "c": 10.423, "beta": 124.86}, "sites": [["Sr", "4e", 0.264, 0.0496, 0.7502], ["Ce", "2a", 0, 0, 0], ["Bi", "2d", 0.5, 0, 0.5], ["O", "4e", 0.1452, 0.0418, 0.2505], ["O", "4e", 0.2573, 0.7031, 0.0562], ["O", "4e", 0.3555, 0.2023, 0.0556]], "relaxed_in": "r²SCAN", "starting_structure": "a calculated one from the Materials Project"}, "ground_state": {"method": "r²SCAN", "program": "our DFT code", "energy_above_hull_meV_per_atom": 50, "magnetic_order": "none"}, "notes_on_the_results": {"notes": ["The remaining notes are on the crystal's structure and ground state.", "Learned potentials relaxed some other structures of this formula and put them higher, and DFT didn't calculate them, so one may still be lower.", "By the formula's charges, its Bi has a partly filled s shell, so in the real crystal those ions may split into two valences and open a gap. In our tests BaBiO₃, SrBiO₃ and BiO₂ were metals with one Bi site, but had gaps in lower forms with two."]}, "run_times": {"this_property": ["Our DFT code, r²SCAN single point with Bader charges (20 atoms, 294 k-points): 15 s on 16 vCPUs (AMD EPYC)."]}}